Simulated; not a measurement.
{"step": "SiH3OC(CH3)(CHC(CH3)(O))* → SiH2OC(CH3)(CHC(CH3)(O))* + H*", "face": "NiSi(111)", "about": "Part of a network of reactions for the thermal atomic layer deposition of NiSi on itself. The slab was cut from the crystal at rev-vdW-DF2's lattice (a = 5.156, b = 3.364, c = 5.600 Å), and is 8.2 Å thick, with its lowest 57% of atoms held and Ni and Si outermost. In rev-vdW-DF2 it had the lowest surface energy, by only 1 to 3%, of 39 endings of 9 low-index faces that aren't polar, each in its smallest cell, at chemical potentials midway between those of the film's equilibria with its two neighbouring solids. In rev-vdW-DF2's tests of this slab with Cl, CO and an adatom, a finer k-mesh than the energies' moved an energy of adsorption by up to 0.01 eV (0.8%), a wider cell (where the site was the same) by 0.009 eV (0.7%), and more held layers by 0.03 eV (2.3%), where the percentages are of those energies' mean size.", "method": "Plane-wave PAW DFT in our DFT code. rev-vdW-DF2 made the structures and vibrations, from starts that learned potentials proposed, and r²SCAN+rVV10, optB88-vdW and RPBE are single points on those structures. optB88-vdW is close kin to rev-vdW-DF2, so their agreement shows little, and RPBE has no dispersion, so it binds large fragments too weakly. A star marks what is adsorbed. Each fragment is alone in its cell on a clean face, where a film that grows is crowded and rough. Energies are electronic, with no zero-point energy unless they say so. The slab is Ni42Si48, with its lowest 51 atoms held, in a cell of 1.16 nm² by 25 Å, with a dipole correction. Its k-mesh is 2×2 shifted for structures and 3×3 shifted for energies, which are extrapolated from a Gaussian smearing of 0.2 eV. Each energy had a search for lower electronic states. rev-vdW-DF2's also tested for a magnet, and the other methods have spin only where it found one. Wavenumbers are with the slab held still, so by the reduced mass the stretch of a bond to one of its atoms is too low, by up to about half where that atom is much the lighter. Reactants and products are each at their lowest found, and apart, from runs that aren't among those timed here. For a metal complex that any cycle doses, a whole silane, H2, O2, O3 and N2O, that is only among the forms in which it lands from the gas. Free molecules and solids were relaxed in rev-vdW-DF2 too, in cells and meshes of their own, and each method has one cutoff for them and the slab. Atoms count as bonded within 1.22 times the sum of their covalent radii plus 0.1 Å, and hollows of different stacking aren't told apart.", "search": "The learned potential PET-MAD began 18 scans and 40 guesses with the bonds half made, and refined the lowest, which it also tried at 24 other places. Another learned potential climbed from 32 copies of the lowest tops. DFT tried 4 of the lowest paths, and a lower one may exist. Moves between sites and conformers are taken to be faster than the step. One calculator jumped between all these structures, which is the likely cause of any warning on its trajectory's energy.", "known_errors": ["Against 15 barriers of small molecules on Ru, Rh, Ir and NiAl, derived from measurements (three are those of functionals that match molecular beams, one of them RPBE), the mean absolute error was 0.41 eV (46% of the mean size) in rev-vdW-DF2, 0.50 (55%) in r²SCAN+rVV10, 0.35 (39%) in optB88-vdW and 0.16 (18%) in RPBE. On average rev-vdW-DF2 put the 7 from the gas 0.56 eV (77%) too low, the 5 splittings on the surface 0.29 eV (31%) too low and the 3 recombinations 0.28 eV (22%) too high. In rev-vdW-DF2, 29 differences between them of over 0.2 eV (0.87 on average) were 58% off, and 86% had the right sign. So rev-vdW-DF2 missed our pass mark (0.2 eV and 25%, with differences under 50% off and 85% right in sign). RPBE met it. Trends between faces are barely tested. No measured case had a halogen, a precursor or a large ligand, or was on Mo or a silicide.", "A random 162 steps were searched again on PET-MAD alone, about three times as hard and from another seed. In rev-vdW-DF2 its top was over 0.1 eV lower (about 14% of a typical barrier) in 24, and that much higher in 11. Only 10 of the lower ones were converged saddles that lead to the products, and those were at most 0.5 eV lower.", "As a test of the program alone, VASP made r²SCAN+rVV10 single points on the same structures for 1099 steps of smaller fragments without spin. Its barriers differed from our DFT code's by a mean 0.004 eV (0.6% of their mean size), and by at most 0.03."], "outcome": "The top is a saddle that was converged on DFT's forces, with a negative curvature along its mode. DFT relaxations from its two sides gave the structures before and after it. Those could stop at 0.05 eV/Å, so either may be a shelf and no true minimum.", "top_above_the_reactants_eV": {"rev-vdW-DF2": 0.16, "r²SCAN+rVV10": 0.06, "optB88-vdW": 0.31, "RPBE": 0.27, "range": "0.25 eV, 125% of their mean size (0.25 eV without RPBE)"}, "top_above_the_free_molecule_eV": {"rev-vdW-DF2": -1.97, "r²SCAN+rVV10": -2.31, "optB88-vdW": -1.94, "RPBE": -0.09, "range": "2.22 eV, 141% of their mean size (0.37 eV without RPBE)", "signs": "agree"}, "reaction_energy_eV": {"rev-vdW-DF2": -1.2, "r²SCAN+rVV10": -1.5, "optB88-vdW": -1.03, "RPBE": -0.96, "range": "0.54 eV, 46% of their mean size (0.47 eV without RPBE)", "signs": "agree"}, "rates": {"about": "By transition-state theory, at kT/h over the highest in free energy of the top and the two sides, with no tunnelling, diffusion or count of equivalent paths. Where two fragments meet, a constant is per site, and is to be multiplied by both coverages. The adsorbate's atoms vibrate harmonically on a rigid slab, with imaginary modes and those under 50 cm⁻¹ raised to that, which understates the entropy of what is loosely bound.", "°C": [200, 300, 400], "forward": {"rev-vdW-DF2_zero_point_change_to_the_top_eV": -0.09, "rev-vdW-DF2_prefactor_over_the_top_at_300_°C_per_s": "1.2e+12", "log10_rate_constant_per_s": {"rev-vdW-DF2": [11.3, 11.4, 11.6], "r²SCAN+rVV10": [12.3, 12.3, 12.3], "optB88-vdW": [9.7, 10.1, 10.5], "RPBE": [10.2, 10.5, 10.8], "range": [2.6, 2.2, 1.8], "range_without_RPBE": [2.6, 2.2, 1.8]}}, "backward": {"rev-vdW-DF2_zero_point_change_to_the_top_eV": -0.07, "rev-vdW-DF2_prefactor_over_the_top_at_300_°C_per_s": "8.1e+13", "log10_rate_constant_per_s": {"rev-vdW-DF2": [0.1, 2.6, 4.3], "r²SCAN+rVV10": [-2.1, 0.8, 2.8], "optB88-vdW": [0.3, 2.8, 4.5], "RPBE": [1.5, 3.7, 5.3], "range": [3.6, 2.9, 2.5], "range_without_RPBE": [2.4, 2.0, 1.7]}}, "from_the_gas": {"about": "Of an ideal gas that is trapped at every collision, and then either leaves or takes this step, on 15 sites a nm².", "collisions_per_site_and_s_at_10_Pa": [7100.0, 6400.0, 5900.0], "log10_chance_per_collision": {"rev-vdW-DF2": [0.0, 0.0, 0.0], "r²SCAN+rVV10": [0.0, 0.0, 0.0], "optB88-vdW": [0.0, 0.0, 0.0], "RPBE": [-5.7, -5.9, -6.0], "range": [5.7, 5.9, 6.0], "range_without_RPBE": [0.0, 0.0, 0.0]}}}, "in_rev-vdW-DF2": {"apart": {"SiH3OC(CH3)(CHC(CH3)(O))*": "O to 1 Si (×2); C to 1 Si", "SiH2OC(CH3)(CHC(CH3)(O))*": "C to 1 Si (×3); O to 1 Ni and 1 Si; Si to 1 Ni", "H*": "H to 1 Si"}, "along_the_path": {"before": {"eV_against_the_top_on_the_structures_mesh": -0.14, "parting_Si15–H18_Å": 1.8, "bonded": "O to 1 Si (×2); C to 1 Si; Si to 1 Ni and 1 Si; H to 1 Ni"}, "top": {"eV_against_the_top_on_the_structures_mesh": 0.0, "parting_Si15–H18_Å": 2.24, "bonded": "O to 1 Si (×2); C to 1 Si; Si to 1 Ni and 1 Si; H to 1 Ni"}, "after": {"eV_against_the_top_on_the_structures_mesh": -0.03, "parting_Si15–H18_Å": 2.49, "bonded": "O to 1 Si (×2); C to 1 Si; Si to 1 Ni and 1 Si; H to 1 Ni and 1 Si"}}, "at_the_top": {"bonds_to_the_slab_Å": {"O6–Si(s)": [1.72], "C9–Si(s)": [2.0], "O14–Si(s)": [1.83], "Si15–Ni(s)": [2.27], "Si15–Si(s)": [2.63], "H18–Ni(s)": [1.53]}, "own_bonds_Å": {"C1–C5": 1.5, "C5–O6": 1.36, "C5–C7": 1.37, "C7–C9": 1.5, "C9–C10": 1.52, "C9–O14": 1.53, "O14–Si15": 1.8, "Si15–H16": 1.5, "Si15–H17": 1.5}, "bader_charge_e": -1.69, "bader_charges_e": {"C1": 0.03, "C5": 0.55, "O6": -1.37, "C7": -0.08, "C9": -0.18, "C10": 0.02, "O14": -1.43, "Si15": 2.12}, "work_function_eV": {"clean": 4.92, "with_it": 4.08}, "d_band_centre_of_the_bonded_atoms_when_clean_eV": -2.02, "largest_move_of_a_slab_atom_Å": 0.34, "wavenumbers_cm-1": "373i 81 90 123 129 154 165 172 224 258 262 268 291 309 365 434 447 478 502 537 555 605 619 656 692 775 807 895 924 934 992 1005 1015 1072 1135 1160 1286 1346 1353 1407 1414 1417 1424 1550 1707 2115 2134 2918 2926 2976 2991 3011 3032 3051", "structure_Å": "C1 0.00 0.00 2.93; H2 0.44 -0.27 3.91; H3 -0.26 -0.94 2.42; H4 -0.92 0.58 3.10; C5 1.01 0.78 2.14; O6 2.04 0.02 1.69; C7 0.91 2.13 1.98; H8 0.04 2.60 2.45; C9 2.01 3.07 1.58; C10 3.02 3.23 2.69; H11 3.79 3.97 2.43; H12 2.53 3.53 3.63; H13 3.52 2.26 2.86; O14 1.42 4.46 1.31; Si15 0.47 5.83 1.96; H16 -0.45 5.19 2.95; H17 1.48 6.64 2.72; H18 -1.46 6.69 1.19; Si(s) 2.56 -0.47 0.13; Si(s) 2.83 2.64 -0.19; Si(s) 1.01 4.87 -0.42; Ni(s) -0.43 6.67 0.05"}}, "notes": ["SiH3OC(CH3)(CHC(CH3)(O))* is taken as it lands from the gas, with no full bond from its Si to the slab. A form with one may be much lower, and may be the one in which it lands on another face."], "run_times": ["a search for a fragment's poses with the learned potential PET-MAD (108 atoms): 1,615 s on 16 vCPUs (AMD EPYC).", "a search for a step's saddles with the learned potential PET-MAD (108 atoms): 1,585 s on 16 vCPUs (AMD EPYC).", "rev-vdW-DF2 search for a saddle and its ends in our DFT code, with the learned potential PET-MAD choosing the steps, 2 runs (108 atoms): 475 to 1,303 s each on 16 vCPUs (AMD EPYC).", "rev-vdW-DF2 relaxation of a slab in our DFT code (90 atoms): 40 s on 16 vCPUs (AMD EPYC).", "rev-vdW-DF2 single point on a slab in our DFT code, with a search for lower electronic states, 3 runs (90 to 108 atoms): 27 to 384 s each on 16 vCPUs (AMD EPYC).", "r²SCAN+rVV10 single point on a slab in our DFT code, with a search for lower electronic states, 2 runs (90 to 108 atoms): 126 to 201 s each on 16 vCPUs (AMD EPYC).", "optB88-vdW single point on a slab in our DFT code, with a search for lower electronic states, 2 runs (90 to 108 atoms): 44 to 52 s each on 16 vCPUs (AMD EPYC).", "RPBE single point on a slab in our DFT code, with a search for lower electronic states, 2 runs (90 to 108 atoms): 29 to 69 s each on 16 vCPUs (AMD EPYC).", "searches for saddles and their ends with a learned potential, and not DFT (108 atoms): 32 s on one shared H100.", "rev-vdW-DF2 force constants of an adsorbate by finite differences in our DFT code, 3 runs (108 atoms): 777 to 889 s each on 16 vCPUs (AMD EPYC, Intel Xeon)."]}